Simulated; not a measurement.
{"formula": "Cr2Ti3Nb(PO4)6", "space_group": "P1", "property": "orbital make-up of the electronic states", "method": {"name": "r²SCAN+U (U = 1 eV on Cr and 1.4 eV on Ti), with Löwdin's projections of the states", "program": "our DFT code", "known_error": "In our tests on eleven compounds of Cr to Ni, VASP's U, which acts on other orbitals than our DFT code's, gave the d states 1 to 9 points more of the valence edge, in one made the lowest empty state another band's, and moved the d states' centre up by up to 0.4 eV and the anion's p down by up to 0.6 in the five where those were compared, while another choice of orbitals often changes a share by 10 to 60% of itself."}, "notes": ["Our DFT code projects the states on free atoms' orbitals, made orthogonal by Löwdin's method, and our own script averages over energy, so counts and shares are approximate.", "A shell's centre is the mean energy of the middle 80% of its filled states, over all its element's atoms, and its marks are the means around their 10% and 90% points. Its count includes its share of the bonds, so a formally empty shell has one too.", "What a shell has below the lowest energy that is counted, as in the 2s bands of N, O and F, is left out, so its count can be short.", "Energies are from the valence-band top, and states are counted down to −12 eV. A shell may have gaps between its marks, so its centre is a mean and needn't be a level. Weight in a distant band can pull a mark far out, and the centre too.", "The U lowers the filled states of the shell that it acts on and raises the empty ones, so these figures depend on its size.", "The shares of the highest filled and the lowest empty state are means over any states that are degenerate with them. Those within 0.3 eV can differ, since a flatter band nearby can outweigh that state.", "The rest of the states lies in shells that aren't named, such as most elements' outer s, or in no orbital, as between the atoms. Most metals' empty p shells aren't projected on, so their neighbours' counts and shares take in part of that weight.", "The remaining notes are on the crystal's structure and ground state.", "In our tests on oxides, the gap in r²SCAN with a U missed measured ones by 0.5 eV on average, and was about as often too wide as too narrow.", "r²SCAN+U can choose the wrong magnetic order, or give one to a crystal that really has none.", "With a U, an order of the d orbitals can distort a crystal far more than it really does."], "caution": "The crystal's structure or ground state is in some doubt; see the notes after the results.", "values": {"filled_shells": {"Cr 3d": {"electrons_per_atom": 4.3, "centre_eV": -2.19, "lower_mark_eV": -6.0, "upper_mark_eV": -0.6}, "Ti 3d": {"electrons_per_atom": 2.1, "centre_eV": -3.59, "lower_mark_eV": -8.5, "upper_mark_eV": 0.0}, "Nb 4d": {"electrons_per_atom": 2.6, "centre_eV": -7.34, "lower_mark_eV": -11.1, "upper_mark_eV": -3.6}, "P 3p": {"electrons_per_atom": 1.0, "centre_eV": -7.76, "lower_mark_eV": -9.1, "upper_mark_eV": -4.9}, "O 2p": {"electrons_per_atom": 5.0, "centre_eV": -5.56, "lower_mark_eV": -9.1, "upper_mark_eV": -3.2}}, "shares_within_0.3_eV_of_the_valence_band_top_percent": {"Ti 3d": 80, "O 2p": 11, "Nb 4d": 3, "Cr 3d": 1, "P 3p": 1, "the rest": 4}, "shares_within_0.3_eV_of_the_conduction_band_bottom_percent": {"Nb 4d": 66, "O 2p": 20, "Ti 3d": 4, "Cr 3d": 3, "P 3p": 2, "the rest": 6}, "shares_of_the_highest_filled_state_percent": {"Ti 3d": 81, "O 2p": 12, "P 3p": 1, "Nb 4d": 1, "Cr 3d": 1, "the rest": 3}, "shares_of_the_lowest_empty_state_percent": {"Nb 4d": 63, "O 2p": 20, "Ti 3d": 8, "Cr 3d": 2, "P 3p": 1, "the rest": 6}}, "structure": {"cell": {"a": 8.477, "b": 8.494, "c": 8.724, "alpha": 118.39, "beta": 91.78, "gamma": 118.54}, "sites": [["Cr", "1a", 0, 0, 0], ["Cr", "1a", 0.4984, 0.0053, 0.509], ["Ti", "1a", 0.1442, 0.7123, 0.8586], ["Ti", "1a", 0.3556, 0.2862, 0.6426], ["Ti", "1a", 0.8619, 0.2856, 0.1423], ["Nb", "1a", 0.646, 0.7093, 0.3548], ["P", "1a", 0.0518, 0.7917, 0.2478], ["P", "1a", 0.2551, 0.5136, 0.4646], ["P", "1a", 0.4501, 0.2036, 0.961], ["P", "1a", 0.5522, 0.7884, 0.0328], ["P", "1a", 0.7532, 0.4785, 0.5363], ["P", "1a", 0.956, 0.2035, 0.7486], ["O", "1a", 0.0083, 0.5714, 0.1792], ["O", "1a", 0.0518, 0.8313, 0.0933], ["O", "1a", 0.0988, 0.3441, 0.2753], ["O", "1a", 0.1056, 0.1733, 0.6762], ["O", "1a", 0.2026, 0.6363, 0.6206], ["O", "1a", 0.2422, 0.9646, 0.4089], ["O", "1a", 0.2558, 0.0399, 0.9535], ["O", "1a", 0.3311, 0.401, 0.5011], ["O", "1a", 0.3943, 0.8203, 0.0081], ["O", "1a", 0.4168, 0.6912, 0.4395], ["O", "1a", 0.4338, 0.1821, 0.777], ["O", "1a", 0.5026, 0.4307, 0.1236], ["O", "1a", 0.5093, 0.5723, 0.883], ["O", "1a", 0.5784, 0.8166, 0.2248], ["O", "1a", 0.5911, 0.3071, 0.5561], ["O", "1a", 0.6077, 0.1793, 0.0034], ["O", "1a", 0.6831, 0.5949, 0.486], ["O", "1a", 0.7483, 0.9655, 0.0531], ["O", "1a", 0.7562, 0.0226, 0.5861], ["O", "1a", 0.8125, 0.367, 0.3814], ["O", "1a", 0.8896, 0.807, 0.3205], ["O", "1a", 0.9093, 0.6606, 0.7232], ["O", "1a", 0.9428, 0.1655, 0.9059], ["O", "1a", 0.9866, 0.4167, 0.8071]], "relaxed_in": "r²SCAN+U (U = 1 eV on Cr and 1.4 eV on Ti)", "starting_structure": "a calculated one from the Materials Project"}, "ground_state": {"method": "r²SCAN+U", "program": "our DFT code", "energy_above_hull_meV_per_atom": 46, "magnetic_order": "antiferromagnetic", "kind_of_order_is_decided_in_this_method": false}, "notes_on_the_results": {"notes": ["The remaining notes are on the crystal's structure and ground state.", "The crystal's relaxation began in space group R3 with 36 atoms in the primitive cell, and didn't keep that symmetry.", "The magnetic order is undecided, since the lowest states are too close to rank with confidence.", "The gap depends on the order: in r²SCAN+U and on the same k-points, another state, with a net moment of 1.0 μB per formula unit, has a gap that is 0.06 eV wider.", "The electrons with a U may settle in several states, and this is the lowest that a search found in this cell."]}, "run_times": {"this_property": ["Our DFT code, r²SCAN+U single point with density of states (72 atoms, 48 k-points, 256-point k-mesh for the density of states, spin-polarised): 22 min on 16 vCPUs (AMD EPYC)."]}}